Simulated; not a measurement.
{"formula": "GdZnAsO", "space_group": "P4/nmm", "property": "electronic permittivity and Born charges", "method": {"name": "HSE06 perturbation theory, with the ions held, on the structure from r²SCAN, in its magnetic order", "program": "dft", "known_error": "In our tests of HSE06 on 15 magnetic insulators, beside four in which it gave no value or didn't finish, the electronic permittivity was typically 6% from the measured one, and no crystal's mean error was much over 10%, except in two compounds of Eu, whose values were 20 and 51% too high."}, "notes": ["The indices and the reflectance, at normal incidence, hold well below the gap and above the vibrations, and the polarisability is by Clausius and Mossotti's relation. A single permittivity is a mean over directions, and the single index and the reflectance follow from the mean electronic permittivity. The principal indices are listed lowest first, and the birefringence is their spread.", "Tensors have x along a and y in the plane of a and b, and a Born tensor is that of the atom at its site's listed position, with a row for each direction of the field.", "The structure's stability wasn't tested in HSE06.", "The remaining notes are on the crystal's structure and ground state.", "The gap in r²SCAN is typically 20 to 30% too narrow, by our tests.", "r²SCAN can choose the wrong magnetic order, or give one to a crystal that really has none."], "caution": "Some of these results are doubtful; see the notes after them.", "values": {"electronic_permittivity": 8.59, "refractive_index": 2.93, "principal_refractive_indices": [2.65, 3.062, 3.062], "birefringence": 0.412, "reflectance_below_the_gap": 0.241, "electronic_polarisability_Å3_per_formula_unit": 12.0, "electronic_permittivity_tensor": [[9.37, 0, 0], [0, 9.37, 0], [0, 0, 7.02]], "born_charges_e": [{"site": "Gd", "mean": 4.69, "tensor": [[4.58, 0, 0], [0, 4.58, 0], [0, 0, 4.91]]}, {"site": "Zn", "mean": 1.6, "tensor": [[1.95, 0, 0], [0, 1.95, 0], [0, 0, 0.88]]}, {"site": "As", "mean": -2.92, "tensor": [[-3.39, 0, 0], [0, -3.39, 0], [0, 0, -1.97]]}, {"site": "O", "mean": -3.37, "tensor": [[-3.15, 0, 0], [0, -3.15, 0], [0, 0, -3.82]]}]}, "structure": {"origin_choice": 2, "cell": {"a": 3.967, "c": 8.923}, "sites": [["Gd", "2c", 0.25, 0.25, 0.3738], ["Zn", "2a", 0.75, 0.25, 0], ["As", "2c", 0.25, 0.25, 0.822], ["O", "2b", 0.75, 0.25, 0.5]], "relaxed_in": "r²SCAN", "starting_structure": "a calculated one from the Materials Project"}, "ground_state": {"method": "r²SCAN", "program": "dft", "energy_above_hull_meV_per_atom": 0, "magnetic_order": "antiferromagnetic"}, "notes_on_the_results": {"notes": ["Where the gap without exact exchange is narrow or closed, as it is here, HSE06's electronic permittivity can be far off."]}, "run_times": {"this_property": ["HSE06 single point (8 atoms, 64 k-points, spin-polarised): 40 s on 16 vCPUs (AMD EPYC).", "HSE06 DFPT permittivity and Born charges with their ground state (8 atoms, 64 k-points, 1,296-point k-mesh for the field's response in a reduced basis, 3×3×3 k-mesh for the exact exchange in that response, spin-polarised): 63 min on 32 vCPUs (Intel Xeon).", "Together these used 34 vCPU-hours."]}}